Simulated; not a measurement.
{"fragment": "cyclo[C(CH)CCCHCH]", "formula": "C6H3", "face": "IrSi(011)", "about": "Part of a network of reactions for the thermal atomic layer deposition of IrSi on itself. The slab was cut from the crystal at rev-vdW-DF2's lattice (a = 5.556, b = 3.295, c = 6.265 Å), and is 7.4 Å thick, with its lowest 50% of atoms held and Si outermost. In rev-vdW-DF2 it had the lowest surface energy, by only 1 to 3%, of 38 endings of 9 low-index faces that aren't polar, each in its smallest cell, at chemical potentials midway between those of the film's equilibria with its two neighbouring solids. In rev-vdW-DF2's tests of this slab with Cl, CO and an adatom, a finer k-mesh than the energies' moved an energy of adsorption by up to 0.03 eV (1.6%), and more held layers by 0.07 eV (4.1%), where the percentages are of those energies' mean size.", "method": "Plane-wave PAW DFT. rev-vdW-DF2 made the structures and vibrations, from starts that learned potentials proposed, and r²SCAN+rVV10, optB88-vdW and RPBE are single points on those structures. optB88-vdW is close kin to rev-vdW-DF2, so their agreement shows little, and RPBE has no dispersion, so it binds large fragments too weakly. A star marks what is adsorbed. Each fragment is alone in its cell on a clean face, where a film that grows is crowded and rough. Energies are electronic, with no zero-point energy unless they say so. The slab is Ir48Si48, with its lowest 48 atoms held, in a cell of 1.57 nm² by 25 Å, with a dipole correction. Its k-mesh is 2×2 shifted for structures and 2×2 shifted for energies, which are extrapolated from a Gaussian smearing of 0.2 eV. Each energy had a search for lower electronic states. rev-vdW-DF2's also tested for a magnet, and the other methods have spin only where it found one. Free molecules and solids were relaxed in rev-vdW-DF2 too, in cells and meshes of their own, and each method has one cutoff for them and the slab. Atoms count as bonded within 1.22 times the sum of their covalent radii plus 0.1 Å, and hollows of different stacking aren't told apart. Wavenumbers are with the slab held still, so by the reduced mass the stretch of a bond to one of its atoms is too low, by up to about half where that atom is much the lighter.", "search": "The learned potential PET-MAD relaxed 112 starts, which were made by docking it at random sites. It then tried 96 changes to the lowest. Another learned potential relaxed 144 more starts. DFT relaxed 5 of the proposed structures.", "known_errors": ["Against 9 binding energies of H, O and small molecules on Ru, Rh and Ir, derived from measurements, the mean absolute error was 0.33 eV (29% of the mean size) in rev-vdW-DF2, 0.49 (43%) in r²SCAN+rVV10, 0.33 (29%) in optB88-vdW and 0.29 (25%) in RPBE. In rev-vdW-DF2, all of them were too strong. RPBE's error is mostly that of NH₃ and two alkanes, which it binds too weakly or not at all. In rev-vdW-DF2, 7 differences between them of over 0.2 eV (0.61 on average) were 25% off, and 100% had the right sign. So rev-vdW-DF2 missed our pass mark (0.2 eV and 25%, with differences under 50% off and 85% right in sign). Trends between faces are barely tested. No measured case had a halogen, a precursor or a large ligand, or was on Mo or a compound.", "A random 75 early fragments were searched again, about three times as hard and from another seed. In rev-vdW-DF2 that found a state over 0.1 eV lower (3% of a mean formation energy) in 6 of them, by at most 0.8 eV. The larger ones among them had had about 50 to 65 starts on PET-MAD, where later ones have 112."], "first_starts_that_became_something_else_on_PET-MAD": {"cyclo[C(CH)CCCH2C]*": 1, "cyclo[CCCH(CCH)CH]*": 1}, "formation_energy_eV": {"reaction": "6 CH4(g) → cyclo[C(CH)CCCHCH]* + 10.5 H2(g)", "rev-vdW-DF2": 7.31, "r²SCAN+rVV10": 8.1, "optB88-vdW": 7.36, "RPBE": 9.03, "range": "1.72 eV, 22% of their mean size (0.79 eV without RPBE)", "signs": "agree"}, "in_rev-vdW-DF2": {"bonded": "C to 1 Si; C to 2 Ir; C to 1 Ir and 1 Si", "bonds_to_the_slab_Å": {"C1–Si(s)": [1.87], "C4–Ir(s)": [2.04, 2.31], "C5–Si(s)": [1.9], "C5–Ir(s)": [2.32]}, "own_bonds_Å": {"C1–H2": 1.1, "C1–C3": 1.37, "C3–C4": 1.48, "C4–C5": 1.45, "C5–C6": 1.48, "C6–H7": 1.09, "C3–C8": 1.45, "C6–C8": 1.37, "C8–H9": 1.09}, "bader_charge_e": -1.54, "bader_charges_e": {"C1": -0.7, "H2": 0.05, "C3": -0.0, "C4": -0.21, "C5": -0.7, "C6": -0.04, "H7": 0.04, "C8": -0.03, "H9": 0.04}, "work_function_eV": {"clean": 4.95, "with_it": 4.73}, "d_band_centre_of_the_bonded_atoms_when_clean_eV": -2.11, "largest_move_of_a_slab_atom_Å": 0.23, "poses_and_their_eV_above_it_on_the_structures_mesh": [["C to 1 Si; C to 2 Ir; C to 1 Ir and 1 Si", 0.0], ["C to 1 Si; C to 2 Ir; C to 1 Ir and 1 Si", 0.03], ["C to 1 Ir and 1 Si (×2); C to 2 Ir; C to 1 Si", 0.11], ["C to 1 Ir and 1 Si; C to 2 Ir and 1 Si; C to 1 Si", 0.57]], "structure_Å": "C1 0.00 0.00 1.82; H2 0.57 0.56 2.57; C3 -1.36 -0.10 1.93; C4 -2.20 -0.82 0.93; C5 -3.59 -0.56 1.28; C6 -3.56 0.30 2.48; H7 -4.46 0.65 2.99; C8 -2.27 0.51 2.88; H9 -1.96 1.07 3.76; Si(s) 0.77 -0.54 0.20; Ir(s) -3.20 0.28 -0.85; Ir(s) -1.32 -1.76 -0.64; Si(s) -5.09 -0.98 0.19"}, "run_times": ["a search for a fragment's poses with the learned potential PET-MAD (105 atoms): 591 s on 16 vCPUs (AMD EPYC).", "relaxations with a learned potential, and not DFT (105 atoms): 29 s on one shared H100.", "rev-vdW-DF2 relaxation of a slab, 6 runs (96 to 105 atoms): 55 to 563 s each on 16 vCPUs (AMD EPYC, Intel Xeon).", "rev-vdW-DF2 single point on a slab, with a search for lower electronic states, 3 runs (96 to 105 atoms): 29 to 266 s each on 16 vCPUs (AMD EPYC).", "r²SCAN+rVV10 single point on a slab, with a search for lower electronic states, 2 runs (96 to 105 atoms): 116 to 336 s each on 16 vCPUs (AMD EPYC, Intel Xeon).", "optB88-vdW single point on a slab, with a search for lower electronic states, 2 runs (96 to 105 atoms): 31 to 39 s each on 16 vCPUs (AMD EPYC).", "RPBE single point on a slab, with a search for lower electronic states, 2 runs (96 to 105 atoms): 21 to 44 s each on 16 vCPUs (AMD EPYC).", "rev-vdW-DF2 force constants of an adsorbate by finite differences in the DFT code, 2 runs (105 atoms): 452 to 790 s each on 16 vCPUs (AMD EPYC, Intel Xeon)."]}